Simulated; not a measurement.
{"formula": "HgS2O7", "space_group": "P2_1/c", "property": "elastic stiffness", "method": {"name": "r²SCAN, from the stresses under strains of about 1% with the atoms relaxed, at 0 K", "program": "dft", "known_error": "In our tests of r²SCAN on semiconductors and insulators without moments, the bulk modulus was typically 6% from the measured one (167 crystals), and the shear modulus 4%, mostly too high (57)."}, "notes": ["The constants are the independent ones, in Voigt's notation, with x along a and y in the plane of a and b.", "The first three moduli are a polycrystal's, as Hill's means of Reuss's and Voigt's bounds, and they give the sound speeds and the Debye temperature. The hydrostatic bulk modulus is a single crystal's, in the limit of zero pressure. The minimum conductivity is Cahill's estimate of what vibrations alone would carry in the same solid fully disordered, at high temperature, and isn't the crystal's.", "An elastically stable crystal can still have unstable vibrations.", "The values leave out spin–orbit coupling.", "The remaining notes are on the crystal's structure and ground state.", "The gap in r²SCAN is typically 20 to 30% too narrow, by our tests."], "structure": {"cell": {"a": 5.225, "b": 13.029, "c": 9.611, "beta": 120.54}, "sites": [["Hg", "4e", 0.1398, 0.1573, 0.326], ["S", "4e", 0.2647, 0.6777, 0.5944], ["S", "4e", 0.3632, 0.0196, 0.6915], ["O", "4e", 0.0176, 0.1687, 0.0547], ["O", "4e", 0.2049, 0.5159, 0.2699], ["O", "4e", 0.2233, 0.1068, 0.5853], ["O", "4e", 0.2467, 0.7383, 0.7168], ["O", "4e", 0.3161, 0.5598, 0.6614], ["O", "4e", 0.4504, 0.5615, 0.1202], ["O", "4e", 0.4821, 0.2023, 0.9225]], "relaxed_in": "r²SCAN", "starting_structure": "a calculated one from the Materials Project"}, "values": {"bulk_modulus_GPa": 21.7, "shear_modulus_GPa": 9.2, "young_modulus_GPa": 24.1, "poisson_ratio": 0.31, "elastically_stable": true, "elastic_constants_GPa": {"C11": 35.5, "C12": 17.5, "C13": 14.5, "C22": 40.3, "C23": 13.5, "C33": 33.1, "C44": 9.8, "C55": 8.9, "C66": 10.0, "C15": 3.8, "C25": 4.6, "C35": 0.3, "C46": 5.2}, "density_g_per_cm3": 4.44, "hydrostatic_bulk_modulus_GPa": 21.2, "bulk_modulus_bounds_GPa": [21.2, 22.2], "shear_modulus_bounds_GPa": [8.4, 10.0], "universal_anisotropy_index": 1.0, "bulk_over_shear_modulus": 2.37, "young_moduli_along_x_y_z_GPa": [24.7, 29.1, 25.5], "linear_compressibilities_along_x_y_z_per_TPa": [15.7, 13.7, 17.9], "longitudinal_sound_speed_km_per_s": 2.76, "transverse_sound_speed_km_per_s": 1.44, "mean_sound_speed_km_per_s": 1.61, "debye_temperature_K": 198, "minimum_lattice_thermal_conductivity_W_per_m_K": 0.54}, "ground_state": {"method": "r²SCAN", "program": "dft", "energy_above_hull_meV_per_atom": 0, "magnetic_order": "none"}, "run_times": {"this_property": ["r²SCAN relaxation in a fixed cell for the elastic constants, 2 runs (40 atoms, 36 k-points): 72 s (4 steps) and 2.1 min (8 steps) on 4 vCPUs (Intel Xeon 6975P-C).", "r²SCAN relaxation in a fixed cell for the elastic constants, 5 runs (40 atoms, 36 k-points): from 31 s (9 steps) to 88 s (10 steps) on 16 vCPUs, summing to 4.8 min.", "r²SCAN relaxation in a fixed cell for the elastic constants, 2 runs (40 atoms, 36 k-points): 5 s (9 steps) and 5 s (8 steps) on one H100 GPU.", "Together these used 89 vCPU-minutes and 10 s of an H100."]}}